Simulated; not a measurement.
{"formula": "NiAuO2", "space_group": "P6_3/mmc", "property": "Mössbauer parameters", "of": {"nucleus": "197Au"}, "method": {"name": "r²SCAN", "program": "dft", "known_error": "Those of linear gold(I) were 11 to 38% too small, and those of square-planar gold(III) up to 1.9 mm/s off, most of all where the measured one is near zero. These runs use the DFT code's usual PAW data, as the ground state did."}, "notes": ["The hyperfine field rests on the calculated magnetic order, leaves out its orbital and dipolar parts, which can be as large, and isn't given as a value. It has hardly been tested at this nucleus, and may be several times off.", "Spin–orbit coupling is left out, which can move the gradients at and beside Au. In our tests it moved some heavy elements' by next to nothing, and Bi's in Bi₂Se₃ by over half.", "The gradients are those of the magnetic state, whose order, uneven filling of the orbitals or slight distortion can give a site a gradient or an asymmetry that the structure's symmetry forbids.", "The remaining notes are on the crystal's structure and ground state.", "r²SCAN+U can choose the wrong magnetic order, or give one to a crystal that really has none."], "caution": "The crystal's structure or ground state is in some doubt; see the notes after the results.", "structure": {"cell": {"a": 2.981, "c": 12.027}, "sites": [["Ni", "2a", 0, 0, 0], ["Au", "2c", "1/3", "2/3", 0.25], ["O", "4f", "1/3", "2/3", 0.0837]], "relaxed_in": "r²SCAN+U (U = 2.4 eV on Ni)", "starting_structure": "a calculated one from the Materials Project"}, "values": {"sites": {"Au": {"isomer_shift_mm_per_s": null, "quadrupole_splitting_mm_per_s": -2.87, "Vzz_1e21_V_per_m2": -27.1, "asymmetry": 0, "Vzz_axis": "along c (towards a neighbouring O)", "contact_hyperfine_field_T": null}}}, "ground_state": {"method": "r²SCAN+U", "program": "dft", "energy_above_hull_meV_per_atom": 0, "magnetic_order": "ferromagnetic"}, "notes_on_the_results": {"notes": ["The parameters are for atoms at rest. Velocities are for the γ ray of 77.3 keV. They are calculated without the U, on the structure and in the magnetic order that r²SCAN+U gave. The splitting has the sign of eQVzz, for the ground level's tabulated quadrupole moment Q of +547 mb (Stone, IAEA, INDC(NDS)-0833, 2021).", "At Au the isomer shift comes out as +0.96 mm/s.", "At Au the calculation gives a contact hyperfine field of −108.3 T, counted as positive along the crystal's net spin moment.", "By Löwdin's projections in the DFT code, Au's d orbitals hold 9.41 electrons, and dxy + dx²−y² − (dxz + dyz)/2 − dz² is +0.44, with z along the axis of Vzz. These counts move charge from anions to cations, so they compare only between sites with like neighbours, and to about 0.03 electron. A positive imbalance makes Vzz more positive, but uneven p orbitals, which aren't counted, often outweigh it.", "The isomer shift is against a source in Pt, from the density at the nucleus by a straight line that is fitted to the measured shifts of 12 sites. It misses those by nearly a fifth of their range, so the shift isn't given as a value.", "The remaining notes are on the crystal's structure and ground state.", "The electrons with a U may settle in several states, and this is the lowest that a search found in this cell.", "The crystal comes out as a metal with its U, which suits insulators: a U favours moments, and an order of charges or orbitals that would open a gap can be missed."]}, "run_times": {"this_property": ["r²SCAN single point with electric field gradients (8 atoms, 5,103 k-points, spin-polarised): 3.7 min on 4 vCPUs (Intel Xeon).", "r²SCAN single point with electric field gradients on a coarser k-mesh as a check (8 atoms, 2,646 k-points, spin-polarised): 65 s on 4 vCPUs (Intel Xeon).", "r²SCAN single point, 3 runs (8 atoms, spin-polarised): from 13 s (128 k-points) to 58 s (1,156 k-points) on 4 vCPUs (AMD EPYC), summing to 2.1 min.", "Together these used 28 vCPU-minutes."]}}